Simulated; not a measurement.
{"formula": "TmFe6Sn6", "space_group": "P6/mmm", "property": "Bader charges", "method": {"name": "r²SCAN, with Bader's analysis of the density", "program": "our DFT code", "known_error": "In our tests on ten compounds of lanthanides with 4f in the core, our DFT code's charge on the lanthanide was 0.03 to 0.08 e higher than VASP's, and no other element's differed by more."}, "notes": ["Sites are numbered by element in the order of the structure's list, and are given only where an element's atoms differ by 0.05 e or more.", "A Bader charge is not an oxidation state: in a salt it's usually smaller, and in an alloy it also counts how the atoms share the space.", "Our own script averages the atoms' charges, and gives any maximum of the density on a bond between two like atoms of a non-metal or metalloid to those atoms.", "Electrons between the atoms, as in an electride, count as an atom's unless the density has a maximum there.", "The values leave out spin–orbit coupling.", "The remaining notes are on the crystal's structure and ground state.", "Tm is calculated as trivalent, with its 4f electrons held in the core, so their moment and levels are left out. Its PAW file is pslibrary's, regenerated with an added f projector that was set by agreement with VASP.", "r²SCAN puts the magnetic metals Cr, Fe and Co too low in energy beside many of their compounds, so one that has been made can seem unstable, most of all where that element is among its competing phases. r²SCAN puts grey tin, the reference for Sn, about 0.1 eV per atom too far below white tin, the metal (against the real difference in Mehl et al., arXiv:2010.07168). So a metal's formation energy can be about 0.1 eV too high for each Sn atom, as our fit to measured intermetallics also finds, with a wide scatter. That changes its energy above the hull only where elemental Sn is a competing phase.", "The ground state's values with spin–orbit coupling are our DFT code's without it, plus the changes that VASP finds in r²SCAN, since our DFT code can't add it with our PAW files that hold 4f electrons in the core.", "r²SCAN can give a metal moments that are too large, or that the real one lacks, and can choose the wrong order."], "structure": {"cell": {"a": 5.402, "c": 8.936}, "sites": [["Tm", "1a", 0, 0, 0], ["Fe", "6i", 0.5, 0, 0.2469], ["Sn", "2c", "1/3", "2/3", 0], ["Sn", "2d", "1/3", "2/3", 0.5], ["Sn", "2e", 0, 0, 0.3354]], "relaxed_in": "r²SCAN", "starting_structure": "a calculated one from the Materials Project"}, "values": {"mean_charges_e": {"Tm": 1.46, "Fe": 0.01, "Sn": -0.25}, "charges_of_unlike_sites_e": {"Sn1": -0.5, "Sn2": 0.0, "Sn3": -0.26}, "mean_basin_volumes_Å3": {"Tm": 15.7, "Fe": 13.6, "Sn": 21.5}}, "ground_state": {"method": "r²SCAN", "program": "our DFT code", "energy_above_hull_meV_per_atom": 61, "magnetic_order_without_4f_moments": "antiferromagnetic"}, "run_times": {"this_property": ["Our DFT code, r²SCAN single point with Bader charges (13 atoms, 486 k-points, spin-polarised): 48 s on 16 vCPUs (AMD EPYC)."]}}